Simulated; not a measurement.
{"material": "amorphous SiO₂/largely crystalline HfO₂ with an oxide layer of 50% Ge and 50% In", "family": "dipole layers between amorphous silica and largely crystalline hafnia", "design": {"dopant": "In", "codopant": "Ge", "share": 50}, "added_cations_1e14_per_cm2": {"Ge": 3.63, "In": 3.63}, "method": "Learned potentials made this structure. NEP89 quenched the two films, and PET-MAD relaxed them, and then, with every mass set to 25 u, melted the middle of the stack at 5000 K, held it at 3200 K for 4.5 ps, cooled it to 1400 K in 9 ps and then to 100 K, and relaxed it. r²SCAN at 500 eV (PAW, Γ point, dipole correction) then relaxed it for up to 12 steps, towards 0.12 eV/Å. Atoms tagged 0 stayed where the potentials put them, and those tagged 2 moved as one body. The undoped stacks' and crystalline oxides' values were calculated beforehand in the DFT code, with the same PAW files. A threshold shift is the vacuum step of a blank, which is the same stack with a layer of HfO₂, less this stack's.", "check_against_measurements": "This method missed its check: for six elements, differences between mean shifts were 0.32 V off, where 0.25 was allowed and predicting no change gives 0.44. That supports a large change's direction, and not its size. The other quantities are unchecked. No measured shift was compared for Ge. No measured shift was compared for In.", "limits": "There is no silicon channel, gate metal or fixed charge, and the layer was put at the interface by hand. The potentials have no explicit long-range electrostatics. PET-MAD's energies favour large dipoles more than r²SCAN's do, so it probably exaggerates differences between layers. The slab's free faces can set its gap. The melt's height is fixed by an assumed volume for each oxide, which the added thickness mostly repeats.", "note": "This is one small glass. Its step scatters from glass to glass by 0.6 to 1.2 V, depending on the layer, so only the mean of many is a prediction. A state's shares are as the DFT code divides it among the atoms, and another division would give other shares.", "zero_of_the_shifts": "The blank only adds HfO₂ to HfO₂, which should shift nothing, yet its vacuum step lies 0.26 ± 0.05 V from that of the stack with no layer, for an unknown cause. So the zero of these shifts is unsure by about that much, and those from the blank were mostly more negative than the measured ones. This layer's mean shift is negative from the blank and positive from the stack with no layer, so the calculation doesn't show which way it moves a threshold.", "threshold_shift_of_all_cells_V": {"mean": -0.031, "standard_error": 0.067, "cells": 126, "mean_from_the_stack_with_no_layer": 0.234}, "r2SCAN": {"vacuum_step_hafnia_less_silica_eV": -1.648, "slab_gap_eV": 3.585, "highest_filled_state_shares": {"O": 0.94, "Si": 0.0, "Hf": 0.03, "In": 0.01, "Ge": 0.0}, "lowest_empty_state_shares": {"O": 0.56, "Si": 0.02, "Hf": 0.08, "In": 0.3, "Ge": 0.04}, "threshold_shift_V": 0.231, "largest_force_left_eV_per_angstrom": 0.114, "dopants": {"Ge": {"effective_coordination_number": 4.48, "oxygen_bond_angstrom": 1.797, "share_of_its_oxygens_on_Si": 0.13, "share_of_its_oxygens_on_Hf": 0.6}, "In": {"effective_coordination_number": 5.36, "oxygen_bond_angstrom": 2.15, "share_of_its_oxygens_on_Si": 0.11, "share_of_its_oxygens_on_Hf": 0.78}}, "Si_O_Si_bridges": 45, "oxygens_on_one_Si": 6, "O_O_bonds": 0}, "structure_from_the_learned_potentials": {"cell_angstrom": [10.5, 10.5, 29.0], "elements": "O O O O O O Si O O O O O Si Si O O Si O O Si O O Si Si O O O Si O Si Si O O O O O Si O O O Si O O Si Si Si O Si Si Si Si Si O O Si Si O O O O O Si O O Si O O O O O O O Hf O Hf Hf O Hf Hf Hf O Hf O O O O O O O Hf Hf O Hf Hf O O O O Hf O O O Hf O O O O Hf O O O O O Hf O O O Hf Hf Hf O Hf O O O Hf Hf O O O O O O O O O O Hf Hf O O O Hf O In O O In In Ge O O O Ge O Ge Ge O O O O O In O O O", "tags": "1101110100001111010000111111010101100110101000101111100111111001100000012111212122221221212121112122112121121112211121111222212211221222212111221111111111111111111111", "positions_angstrom": [[9.007, 4.097, 11.483], [4.418, 3.09, 12.28], [5.738, 10.232, 6.274], [6.278, 2.564, 14.337], [2.88, 5.101, 13.04], [4.851, 1.92, 10.029], [6.43, 6.566, 7.502], [0.157, 5.397, 13.294], [1.25, 0.537, 7.387], [0.655, 1.933, 5.267], [3.642, 8.702, 6.712], [6.142, 5.999, 9.024], [6.956, 5.818, 13.882], [5.101, 6.832, 10.081], [10.081, 1.259, 9.029], [5.569, 0.375, 12.009], [0.728, 7.141, 7.903], [2.27, 1.994, 9.358], [9.621, 7.134, 5.357], [8.644, 1.46, 8.241], [10.139, 5.967, 7.661], [3.02, 0.403, 5.594], [4.352, 4.739, 12.432], [10.247, 1.493, 12.73], [7.58, 6.759, 12.748], [9.155, 1.518, 11.544], [9.592, 7.737, 11.569], [1.637, 6.134, 13.242], [0.461, 9.756, 5.161], [5.94, 9.25, 12.207], [0.999, 1.764, 8.424], [4.573, 5.64, 11.074], [2.16, 6.698, 7.251], [0.814, 7.298, 9.495], [10.348, 5.0, 18.827], [4.944, 6.432, 6.788], [1.363, 0.512, 5.771], [7.991, 2.522, 9.314], [1.246, 1.887, 16.06], [7.773, 0.113, 8.015], [3.595, 1.056, 9.533], [8.379, 9.39, 5.845], [6.789, 6.61, 15.285], [7.14, 9.61, 6.902], [4.124, 10.233, 6.652], [3.674, 7.267, 7.423], [6.823, 2.715, 11.585], [10.28, 2.947, 6.252], [0.584, 7.869, 10.975], [8.596, 8.034, 12.809], [1.96, 10.323, 11.756], [8.27, 2.727, 10.911], [8.134, 4.636, 13.988], [0.056, 8.493, 7.308], [9.87, 8.713, 5.855], [5.41, 1.963, 11.553], [0.874, 9.452, 10.948], [1.613, 7.054, 11.915], [1.855, 7.032, 14.593], [2.027, 9.444, 16.089], [10.109, 2.906, 13.552], [9.252, 5.818, 6.304], [8.962, 2.128, 6.79], [5.577, 8.171, 10.96], [9.465, 4.329, 13.045], [9.746, 4.379, 5.661], [3.961, 7.389, 9.018], [6.796, 8.162, 7.565], [7.65, 5.815, 6.71], [4.055, 0.388, 8.145], [0.745, 3.134, 7.567], [3.188, 0.033, 10.716], [5.161, 6.645, 22.308], [8.686, 6.855, 20.02], [3.552, 9.302, 14.634], [10.33, 8.077, 19.651], [5.16, 2.761, 23.782], [4.926, 0.396, 18.173], [3.411, 4.057, 23.412], [3.3, 2.929, 19.733], [1.661, 2.761, 23.784], [6.912, 9.308, 23.409], [10.411, 0.278, 22.023], [6.911, 2.807, 21.827], [3.674, 3.34, 15.274], [5.163, 8.013, 23.779], [5.161, 10.453, 23.834], [8.406, 3.983, 19.865], [3.409, 2.806, 21.827], [1.692, 5.645, 18.363], [3.411, 9.307, 23.409], [7.442, 9.984, 15.243], [6.909, 4.057, 23.412], [10.397, 3.211, 19.85], [3.058, 9.857, 18.63], [5.115, 4.015, 19.942], [3.411, 0.279, 22.02], [3.464, 6.832, 18.216], [8.659, 6.643, 22.31], [10.414, 8.058, 21.823], [6.774, 6.806, 17.992], [8.909, 1.801, 15.897], [10.411, 9.305, 23.411], [3.042, 1.741, 17.839], [3.412, 5.53, 22.022], [9.056, 4.203, 16.538], [4.903, 1.499, 19.985], [1.66, 6.643, 22.307], [1.202, 4.232, 16.732], [3.879, 0.686, 14.519], [5.382, 9.325, 19.428], [8.661, 8.012, 23.78], [8.66, 10.454, 23.838], [7.013, 8.149, 19.641], [7.677, 9.124, 17.842], [0.316, 9.897, 18.945], [10.412, 2.805, 21.83], [8.826, 0.254, 18.648], [1.508, 0.216, 17.532], [6.8, 2.823, 19.682], [6.98, 1.141, 18.503], [5.162, 1.394, 22.309], [3.412, 8.056, 21.825], [1.661, 5.203, 23.835], [5.16, 5.203, 23.836], [6.686, 8.425, 16.213], [1.661, 1.393, 22.311], [8.662, 2.762, 23.784], [8.644, 9.373, 20.089], [5.233, 6.924, 20.197], [8.657, 5.203, 23.838], [6.91, 5.529, 22.022], [0.354, 7.284, 17.71], [6.914, 8.058, 21.824], [1.66, 8.012, 23.778], [6.913, 0.281, 22.021], [1.662, 10.452, 23.837], [3.617, 8.192, 19.672], [10.41, 4.057, 23.413], [1.826, 4.336, 19.937], [1.616, 1.796, 20.211], [8.81, 1.583, 20.222], [8.663, 1.394, 22.312], [10.409, 5.529, 22.024], [5.132, 5.485, 18.451], [7.568, 9.252, 12.43], [2.422, 9.516, 13.057], [8.399, 5.384, 18.268], [0.403, 8.065, 15.699], [9.025, 0.139, 15.222], [9.326, 8.167, 14.282], [9.933, 0.282, 13.761], [1.656, 7.176, 20.076], [4.821, 2.002, 15.048], [1.238, 1.236, 12.161], [10.296, 2.921, 16.543], [2.626, 3.114, 16.619], [9.995, 10.015, 16.572], [5.531, 5.202, 13.457], [3.377, 4.243, 17.905], [5.183, 8.726, 13.566], [4.943, 9.269, 16.506], [7.265, 3.154, 16.006], [5.434, 1.683, 16.673], [6.668, 4.038, 17.824], [10.281, 2.019, 18.137]]}, "structure_after_r2SCAN": {"cell_angstrom": [10.5, 10.5, 29.0], "elements": "O O O O O O Si O O O O O Si Si O O Si O O Si O O Si Si O O O Si O Si Si O O O O O Si O O O Si O O Si Si Si O Si Si Si Si Si O O Si Si O O O O O Si O O Si O O O O O O O Hf O Hf Hf O Hf Hf Hf O Hf O O O O O O O Hf Hf O Hf Hf O O O O Hf O O O Hf O O O O Hf O O O O O Hf O O O Hf Hf Hf O Hf O O O Hf Hf O O O O O O O O O O Hf Hf O O O Hf O In O O In In Ge O O O Ge O Ge Ge O O O O O In O O O", "tags": "1101110100001111010000111111010101100110101000101111100111111001100000012111212122221221212121112122112121121112211121111222212211221222212111221111111111111111111111", "positions_angstrom": [[9.06, 3.849, 11.45], [4.323, 2.914, 12.197], [5.738, 10.232, 6.274], [5.867, 2.091, 14.184], [2.85, 4.936, 12.972], [4.888, 1.7, 10.1], [6.43, 6.566, 7.502], [0.13, 5.13, 13.33], [1.25, 0.537, 7.387], [0.655, 1.933, 5.267], [3.642, 8.702, 6.712], [6.142, 5.999, 9.024], [6.949, 5.478, 13.772], [5.038, 6.722, 10.071], [10.08, 1.276, 9.028], [5.395, 0.162, 12.132], [0.728, 7.141, 7.903], [2.278, 1.972, 9.366], [9.621, 7.134, 5.357], [8.644, 1.46, 8.241], [10.139, 5.967, 7.661], [3.02, 0.403, 5.594], [4.299, 4.55, 12.336], [10.243, 1.199, 12.683], [7.501, 6.482, 12.639], [9.149, 1.278, 11.497], [9.46, 7.548, 11.457], [1.569, 5.901, 13.161], [0.461, 9.756, 5.161], [5.77, 9.048, 12.292], [0.999, 1.764, 8.424], [4.511, 5.468, 10.988], [2.16, 6.698, 7.251], [0.83, 7.216, 9.478], [9.879, 4.355, 18.627], [4.944, 6.432, 6.788], [1.363, 0.512, 5.771], [7.932, 2.446, 9.331], [0.894, 1.304, 15.912], [7.773, 0.113, 8.015], [3.571, 0.985, 9.539], [8.379, 9.39, 5.845], [6.8, 6.28, 15.162], [7.14, 9.61, 6.902], [4.124, 10.233, 6.652], [3.674, 7.267, 7.423], [6.837, 2.446, 11.669], [10.28, 2.947, 6.252], [0.477, 7.718, 10.94], [8.434, 7.799, 12.661], [1.921, 10.094, 11.656], [8.256, 2.511, 10.924], [8.119, 4.339, 13.861], [0.056, 8.493, 7.308], [9.87, 8.713, 5.855], [5.386, 1.759, 11.644], [0.721, 9.304, 10.928], [1.44, 6.805, 11.849], [1.773, 6.86, 14.482], [1.662, 9.052, 16.003], [10.104, 2.603, 13.539], [9.252, 5.818, 6.304], [8.962, 2.128, 6.79], [5.418, 8.0, 11.053], [9.477, 4.031, 13.022], [9.746, 4.379, 5.661], [3.961, 7.389, 9.018], [6.796, 8.162, 7.565], [7.65, 5.815, 6.71], [4.055, 0.388, 8.145], [0.745, 3.134, 7.567], [3.091, -0.144, 10.58], [4.689, 5.916, 22.063], [8.22, 6.16, 19.818], [3.164, 8.834, 14.576], [9.847, 7.385, 19.454], [4.688, 2.032, 23.536], [4.467, -0.253, 17.942], [2.938, 3.328, 23.166], [2.858, 2.265, 19.518], [1.189, 2.033, 23.539], [6.44, 8.579, 23.164], [9.939, -0.451, 21.778], [6.438, 2.078, 21.582], [3.266, 2.907, 15.104], [4.691, 7.284, 23.534], [4.688, 9.724, 23.588], [7.958, 3.294, 19.668], [2.936, 2.077, 21.581], [1.223, 4.986, 18.187], [2.938, 8.578, 23.164], [7.162, 9.698, 15.033], [6.436, 3.328, 23.166], [9.91, 2.536, 19.615], [2.607, 9.266, 18.514], [4.637, 3.342, 19.747], [2.938, -0.45, 21.774], [2.982, 6.208, 17.968], [8.186, 5.914, 22.064], [9.942, 7.329, 21.578], [6.313, 6.05, 17.865], [8.655, 1.222, 15.497], [9.939, 8.576, 23.165], [2.693, 1.147, 17.635], [2.94, 4.801, 21.777], [8.543, 3.492, 16.397], [4.504, 0.819, 19.78], [1.188, 5.914, 22.062], [0.744, 3.667, 16.474], [3.35, 0.254, 14.437], [4.921, 8.648, 19.177], [8.189, 7.283, 23.535], [8.188, 9.725, 23.593], [6.518, 7.436, 19.371], [7.175, 8.472, 17.538], [-0.15, 9.205, 18.791], [9.939, 2.076, 21.584], [8.366, -0.464, 18.39], [1.059, -0.256, 17.538], [6.341, 2.144, 19.458], [6.572, 0.526, 18.178], [4.69, 0.665, 22.064], [2.94, 7.327, 21.579], [1.188, 4.474, 23.589], [4.688, 4.474, 23.591], [6.29, 8.12, 15.767], [1.188, 0.664, 22.066], [8.19, 2.034, 23.539], [8.144, 8.657, 19.808], [4.731, 6.245, 19.972], [8.185, 4.474, 23.592], [6.437, 4.8, 21.776], [-0.08, 6.624, 17.505], [6.442, 7.329, 21.578], [1.188, 7.283, 23.533], [6.441, -0.448, 21.776], [1.189, 9.724, 23.592], [3.146, 7.535, 19.443], [9.937, 3.328, 23.168], [1.336, 3.612, 19.733], [1.171, 1.037, 19.9], [8.343, 0.866, 19.971], [8.19, 0.666, 22.067], [9.936, 4.8, 21.778], [4.66, 4.809, 18.232], [7.414, 9.03, 12.382], [2.448, 9.096, 12.782], [7.923, 4.698, 18.044], [0.157, 7.598, 15.675], [8.863, -0.493, 14.902], [9.136, 8.045, 14.165], [9.933, -0.099, 13.591], [1.192, 6.467, 19.859], [4.37, 1.551, 14.836], [1.265, 1.003, 12.165], [9.888, 2.332, 16.275], [2.189, 2.54, 16.399], [9.616, 9.47, 16.437], [5.496, 4.931, 13.36], [2.889, 3.625, 17.731], [5.104, 8.452, 13.701], [4.495, 8.778, 16.331], [6.848, 2.196, 16.004], [4.99, 1.093, 16.438], [6.185, 3.326, 17.671], [9.851, 1.378, 17.886]]}, "run_times": ["melt and quench of 2 cells with the learned potential PET-MAD, 64 runs (166 atoms): 2,093 to 8,731 s each on 4 vCPUs (AMD EPYC, Intel Xeon).", "r²SCAN relaxation, 128 runs (166 atoms): 123 to 1,197 s each on 16 vCPUs (AMD EPYC, Intel Xeon).", "HSE06 single point, 4 runs (166 atoms): 577 to 977 s each on 16 vCPUs (AMD EPYC, Intel Xeon)."]}